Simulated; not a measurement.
{"formula": "TeS2", "space_group": "R-3m", "property": "lattice thermal conductivity", "of": {"temperature_K": 300}, "method": {"name": "harmonic phonons by finite displacements in r²SCAN+rVV10", "program": "Our DFT code for the forces and phonopy 4.13 for the interpolation, with our own scripts for the force constants and sums", "known_error": "In our tests of r²SCAN, 11 of 136 crystals with a measured structure had an imaginary mode, and in 7 crystals whose lowest mode was at 20i to 73i cm⁻¹, VASP's lay within 9 cm⁻¹ of it."}, "notes": ["Wavevectors q are in the reciprocal axes of the conventional cell.", "The values leave out spin–orbit coupling."], "caution": "The crystal's structure or ground state is in some doubt; see the notes after the results.", "structure": {"cell": {"a": 3.794, "c": 18.003}, "sites": [["Te", "3a", 0, 0, 0], ["S", "6c", 0, 0, 0.2475]], "relaxed_in": "r²SCAN+rVV10", "starting_structure": "a calculated one from the Open Quantum Materials Database"}, "values": {"conductivity_W_per_m_K": null}, "ground_state": {"method": "r²SCAN+rVV10", "program": "our DFT code", "energy_above_hull_meV_per_atom": 89, "magnetic_order": "none"}, "notes_on_the_results": {"notes": ["No conductivity was calculated, since the Boltzmann equation needs every phonon to be real.", "There are imaginary modes at 6 of the 8 wavevectors that were calculated. The lowest calculated mode is 101i cm⁻¹ at q = (1/4, 1/4, 3/2). It has 70% of its kinetic energy on S and 30% on Te, and moves the atoms mostly perpendicular to c. S moves furthest. So the crystal would distort at 0 K, unless zero-point motion prevents it. Heat can make such a structure stable, which harmonic phonons can't show.", "The remaining notes are on the crystal's structure and ground state.", "Another structure of this formula, one built by analogy with a form of TeSe₂, in space group C2, whose strongest bonds, judged by their lengths, form chains, lies 37 meV per atom below the crystal.", "In r²SCAN+rVV10, a gap as narrow as this crystal's is often half the real one, or less."]}, "run_times": {"this_property": ["Our DFT code, r²SCAN+rVV10 single point, 5 runs (3 atoms, 864 k-points): 9 to 23 s each on 4 vCPUs (Intel Xeon), summing to 99 s.", "Our DFT code, r²SCAN+rVV10 single point, 23 runs: from 9 s (6 atoms, 432 k-points) to 28 s (12 atoms, 216 k-points) on 16 vCPUs (AMD EPYC), summing to 5.8 min.", "Our DFT code, r²SCAN DFPT permittivity and Born charges with their ground state (3 atoms, 500 k-points, further k-points of its own for the field's response): 43 s on 4 vCPUs (AMD EPYC).", "phonopy, phonon spectrum and thermal properties from given force constants (3 atoms): 2 s on 4 vCPUs (AMD EPYC).", "phonopy, phonon density of states from given force constants (3 atoms): 2 s on 4 vCPUs (AMD EPYC).", "Together these used 1.7 vCPU-hours."]}}